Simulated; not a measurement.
{"formula": "C12H16N2O4S", "space_group": "C2", "property": "band gap", "method": {"name": "HSE06, without phonons or spin–orbit coupling, but for the values that name the coupling", "program": "dft", "known_error": "In our tests on crystals of molecules or rare-gas atoms, HSE06's gap was 2 to 4.6 eV narrower than our G₀W₀'s and 3.8 narrower than one measured band gap, though 0.3 above one edge of absorption."}, "notes": ["Coordinates of k are in the reciprocal axes of the conventional cell."], "structure": {"cell": {"a": 28.813, "b": 6.085, "c": 7.309, "beta": 94.5}, "sites": [["C", "4c", 0.0313, -0.0275, 0.3029], ["C", "4c", 0.0534, 0.1601, 0.2438], ["C", "4c", 0.0564, 0.5634, 0.838], ["C", "4c", 0.0577, 0.7984, 0.3785], ["C", "4c", 0.0758, 0.3751, 0.7671], ["C", "4c", 0.0849, 0.7368, 0.8997], ["C", "4c", 0.1017, 0.175, 0.2605], ["C", "4c", 0.1059, 0.8111, 0.3953], ["C", "4c", 0.1237, 0.3587, 0.7598], ["C", "4c", 0.1275, 0, 0.3366], ["C", "4c", 0.1329, 0.7234, 0.8906], ["C", "4c", 0.1516, 0.5337, 0.8217], ["H", "4c", -0.0063, 0.9604, 0.2903], ["H", "4c", 0.019, 0.5766, 0.8443], ["H", "4c", 0.0331, 0.2951, 0.1825], ["H", "4c", 0.0408, 0.6516, 0.4248], ["H", "4c", 0.0537, 0.2405, 0.7163], ["H", "4c", 0.0701, 0.8834, 0.9559], ["H", "4c", 0.1193, 0.32, 0.2137], ["H", "4c", 0.127, 0.6762, 0.4523], ["H", "4c", 0.1396, 0.2121, 0.7082], ["H", "4c", 0.1556, 0.8577, 0.9354], ["H", "4c", 0.1911, 0.012, 0.4933], ["H", "4c", 0.1904, 0.148, 0.2893], ["H", "4c", 0.1928, 0.8758, 0.2911], ["H", "4c", 0.2101, 0.4825, 0.68], ["H", "4c", 0.219, 0.6558, 0.8551], ["H", "4c", 0.215, 0.3921, 0.8999], ["O", "4c", 0.2118, 0.0062, 0.7071], ["O", "4c", 0.2159, 0.496, 0.4468], ["O", "4c", 0.221, 0.3137, 0.1548], ["O", "4c", 0.2207, 0.7102, 0.1694], ["N", "4c", 0.1776, 0.0112, 0.3547], ["N", "4c", 0.2016, 0.5146, 0.8128], ["S", "4c", 0.2365, 0.5079, 0.2689]], "relaxed_in": "r²SCAN+rVV10", "starting_structure": "a measured one from the Crystallography Open Database"}, "values": {"band_gap_eV": 5.03, "gap_type": "direct", "valence_top_at": "zone-boundary point k = (1, 0, 0)", "conduction_bottom_at": "zone-boundary point k = (1, 0, 0)", "least_direct_gap_eV": 5.03, "band_gap_with_spin_orbit_eV": 5.03}, "ground_state": {"method": "r²SCAN+rVV10", "program": "dft", "energy_above_hull_meV_per_atom": 148, "band_gap_eV": 4.04, "magnetic_order": "none"}, "notes_on_the_results": {"notes": ["Spin–orbit coupling doesn't change the gap in r²SCAN on this structure, and so is taken not to change HSE06's.", "The remaining notes are on the crystal's structure and ground state.", "Its volume ends 6% smaller than in the measured structure from which it began. The calculation leaves out thermal and zero-point expansion."]}, "run_times": {"this_property": ["HSE06 single point with band energies (70 atoms, 9 k-points, bands at 6 k-points): 77 s on 16 vCPUs (Intel Xeon).", "r²SCAN single point, 2 runs (70 atoms): 26 s (25 k-points) and 41 s (64 k-points) on 16 vCPUs (Intel Xeon).", "r²SCAN single point with band energies, 2 runs (70 atoms, 25 k-points): 17 s (bands at 25 k-points) and 23 s (bands at 44 k-points) on 16 vCPUs (AMD EPYC).", "r²SCAN+SOC single point with band energies (70 atoms, 25 k-points, with a search for the band edges over many further k-points): 7.2 min on 16 vCPUs (Intel Xeon).", "Together these used 2.8 vCPU-hours.", "Of these, the runs added for a study of the band edges with spin–orbit coupling (methods run: r²SCAN, r²SCAN+SOC) used 2.4 vCPU-hours.", "A calculation may also rest on runs that weren't added for it."]}}